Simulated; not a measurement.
{"formula": "MnCoZn", "space_group": "I4mm", "property": "optical response and colour of a metal", "method": {"name": "r²SCAN", "program": "dft", "known_error": "In our tests on 21 metals, its reflectance near 633 nm missed the measured one by 4 percentage points in the median, but by 19 to 28 in copper, TiN and AuAl₂, and in an earlier test by 38 in VN."}, "notes": ["The spectrum is that of independent particles, without local fields or spin–orbit coupling. The free electrons' damping isn't calculated, but taken as 0.1 eV. The transitions between bands are smeared by 0.1 eV, and their lifetimes, which would smooth peaks and dips, are left out.", "A reflectance is a flat surface's at normal incidence, and the colour is that of its mirror reflection in daylight. They and ε are means over polarisations. The film is free-standing and has that mean ε, and the sunlight is AM1.5G. The sphere is far smaller than the wavelength, and a value for a range is a mean over photon energy. The dip is the lowest clear local minimum from 390 to 750 nm, and its place is only rough.", "These are the figures of the magnetic order that is given, and can change much with that order. The plasma energy and colour can be far off if the moments are false.", "The lowest plasmon is taken as the first energy at which ε₁ rises through zero with an ε₂ under 2, or under 5 if that zero is sharp. The strongest peak of energy loss can lie far higher. Over 8 eV ε₁ often grazes zero, so the plasmon can be many eV wide, and another zero could have counted. Its energy hasn't been tested against measurement.", "The remaining notes are on the crystal's structure and ground state.", "r²SCAN puts the magnetic metals Cr, Fe and Co too low in energy beside many of their compounds, so one that has been made can seem unstable, most of all where that element is among its competing phases.", "r²SCAN can give a metal moments that are too large, or that the real one lacks, and can choose the wrong order.", "r²SCAN's large moments on Mn made several metals' volumes over 5% too large in our tests."], "caution": "The crystal's structure or ground state is in some doubt; see the notes after the results.", "structure": {"cell": {"a": 2.955, "c": 8.606}, "sites": [["Mn", "2a", 0, 0, 0], ["Co", "2a", 0, 0, 0.3455], ["Zn", "2a", 0, 0, 0.6846]], "relaxed_in": "r²SCAN", "starting_structure": "a calculated one from the Alexandria database"}, "values": {"unscreened_plasma_energy_of_free_electrons_eV": 5.43, "polarisation_of_plasmon_and_onset": "none, as they are those of the mean ε", "lowest_plasmon_eV": 14.45, "interband_onset_eV": null, "reflectance_percent": {"450 nm": 49, "550 nm": 50, "633 nm": 46, "650 nm": 43}, "permittivity_at_633_nm": {"ε1": 9.7, "ε2": 16}, "dip_in_reflectance": {"wavelength_nm": 670, "reflectance_percent": 42}, "interband_ε2": {"0.5 eV": 23, "0.75 eV": 8.6, "1 eV": 8.7, "1.25 eV": 12, "1.5 eV": 16, "2 eV": 18, "3 eV": 18, "5 eV": 6.8}, "colour_CIELAB": {"L*": 75, "a*": 1, "b*": 0, "C*": 1}, "sunlight_absorbed_by_an_opaque_piece_percent": 46, "daylight_through_a_10_nm_film_percent": 25, "width_of_hyperbolic_range_eV": 0.0, "absorption_of_a_small_sphere_in_water_um2_per_um3": {"400 to 700 nm": 13, "700 to 1350 nm": 8.6}, "mean_interband_ε2_from_800_to_2500_nm": 12}, "ground_state": {"method": "r²SCAN", "program": "dft", "energy_above_hull_meV_per_atom": 45, "magnetic_order": "ferromagnetic", "kind_of_order_is_decided_in_this_method": false}, "notes_on_the_results": {"notes": ["The free electrons' plasma energy is 5.43 eV (5.4 across c and 5.5 along c). The mean ε₁ first rises through zero at 1.25 eV, but with an ε₂ of 14 that is too damped to count as a plasmon. The lowest zero that is sharp, or has little loss, is the plasmon at 14.45 eV.", "Up to 8 eV, the mean ε₂ of the transitions between bands has a local peak of 21 at 2.1 eV. It is already over 1 at 0.3 eV, the lowest energy that is looked at, so no onset is given. A clear window, in which it stays under 1 just above the plasmon, is looked for only where the plasmon lies under 5 eV.", "At 633 nm, depending on the polarisation, it reflects 45% across c and 47% along c, a contrast of 3 points by the unrounded values.", "Between 0.5 and 5 eV, a small sphere of it in water absorbs with its most prominent peak at 1.72 eV, where its cross-section for each volume is 11 μm² per μm³ and ε is 0.48 + 14i for the polarisation that absorbs most. By 5 eV that cross-section has risen further, to 74. The sphere's plasmon needs ε₁ near −3.5 and a small ε₂.", "From 6.61 eV to 7.66 eV, ε₁ is negative for one polarisation and positive for another, and that is the widest of several such stretches. But to count as hyperbolic it has to be larger in size than ε₂ in both, and no such range is 0.05 eV wide. Within that stretch it comes nearest at 7.42 eV, where ε is −1.2 + 5.7i across c and 1.0 + 4.8i along c.", "The remaining notes are on the crystal's structure and ground state.", "The magnetic order is undecided, since the lowest states are too close to rank with confidence."]}, "run_times": {"this_property": ["r²SCAN single point with independent-particle optics (3 atoms, 6,272 k-points, 3,136-point k-mesh for the optics, 49 bands, k·p interpolation between the k-points, spin-polarised): 2.1 min on 4 vCPUs (AMD EPYC)."]}}